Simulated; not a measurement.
{"formula": "Pt5Se4", "space_group": "P2_1/c", "property": "relaxed structure and ground state", "method": {"name": "rVV10", "program": "VASP 6.6.1", "in_general": "The crystal is relaxed with density functional theory in VASP, a plane-wave PAW code, using rVV10, a nonlocal van der Waals functional, with spin. DFT starts from a learned potential's guess (PET-MAD or PET-OMat) where that lies near the starting structure, and from the starting structure too where the guess goes far. A few collinear magnetic orders are tried wherever a moment survives, and the relaxation keeps the starting symmetry unless such an order lowers it. All this is at 0 K, for perfectly ordered crystals, without zero-point energy, spin–orbit coupling or a Hubbard U. VASP gives the energies, forces and stresses, and our own optimiser moves the atoms and the cell, with the stress corrected for the finite cutoff."}, "structure": {"cell": {"a": 6.752, "b": 4.742, "c": 11.456, "beta": 101.5}, "sites": [["Pt", "2a", 0, 0, 0], ["Pt", "4e", 0.2232, 0.1621, 0.6722], ["Pt", "4e", 0.3315, 0.6679, 0.002], ["Se", "4e", 0.0886, 0.1356, 0.3614], ["Se", "4e", 0.485, 0.5383, 0.3554]], "relaxed_in": "rVV10", "starting_structure": "a measured one from the Crystallography Open Database", "before_relaxation": {"space_group": "P2_1/c", "cell": {"a": 6.577, "b": 4.61, "c": 11.122, "beta": 101.59}, "sites": [["Pt", "2a", 0, 0, 0], ["Pt", "4e", 0.223, 0.163, 0.674], ["Pt", "4e", 0.331, 0.67, 0.003], ["Se", "4e", 0.089, 0.132, 0.364], ["Se", "4e", 0.491, 0.532, 0.359]]}}, "values": {"volume_Å3_per_atom": 19.97, "density_g_per_cm3": 11.93, "formation_energy_eV_per_atom": -0.277, "band_gap_eV": 0.0, "magnetic_order": "none"}, "measured": ["Measured at an unlisted temperature: a = 6.577 Å, b = 4.610 Å, c = 11.122 Å and β = 101.59° (Matković and Schubert, Journal of the Less Common Metals, 1977; COD 9012387). The relaxed volume is 8.8% larger. In the measured cell, the relaxed fractional coordinates put every atom within 0.06 Å of its measured place."], "notes_on_the_results": {"notes": ["Relaxed Pt₅Se₄: space group P2_1/c, 18 atoms in the primitive cell, 19.97 Å³ per atom, 11.93 g/cm³", "Neighbours: Pt1 has 2 Se at 2.50 Å and 4 Pt (2 at 2.73 and 2 at 2.75 Å). Pt2 has 4 Se (2 at 2.50, 1 at 2.64 and 1 at 2.69 Å) and 2 Pt at 2.71 and 2.75 Å [PtSe₄, with angles of 77 to 164°]. Pt3 has 3 Se (1 at 2.51, 1 at 2.55 and 1 at 2.56 Å) and 3 Pt (1 at 2.71, 1 at 2.73 and 1 at 2.79 Å). Se1 has 4 Pt (2 at 2.50, 1 at 2.51 and 1 at 2.69 Å). Se2 has 4 Pt at 2.50 to 2.64 Å.", "Formation energy: −0.277 eV per atom, from fcc Pt (space group Fm-3m) and trigonal Se (space group P3_121).", "Magnetism: no moments. No lower state came from starting with parallel spins.", "Band gap (rVV10): none, so it is a metal. The density of states at the Fermi level, averaged over about 0.1 eV, is 0.34 per eV per atom."]}, "run_times": {"this_calculation": ["VASP, rVV10 single point, 4 runs (18 atoms): from 70 s (72 k-points, light settings) to 4.0 min (72 k-points, spin-polarised, light settings) on 32 vCPUs (AMD EPYC), summing to 9.8 min.", "The learned potential PET-OMat, finite-difference Hessian to precondition DFT's relaxation (18 atoms): 7 s on 4 vCPUs (AMD EPYC).", "VASP, rVV10 relaxation (18 atoms, 72 k-points, 4 steps): 6.5 min on 32 vCPUs (AMD EPYC).", "VASP, rVV10 single point with band energies (18 atoms, 144 k-points, bands at 115 k-points): 7.4 min on 32 vCPUs (AMD EPYC).", "Together these used 13 vCPU-hours."]}}